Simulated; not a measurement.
{"formula": "CsBaFe2Br8", "space_group": "P1", "property": "band gap", "method": {"name": "HSE06, without phonons or spin–orbit coupling", "program": "dft", "known_error": "In our tests on 44 magnetic insulators of 3d metals, HSE06 missed the measured gap, mostly an edge of absorption, by 0.7 eV on average, and was usually too wide."}, "notes": ["Whether the gap is direct is judged in the zone of the magnetic cell, which is twice as large as the crystal's primitive cell and folds its bands.", "The remaining notes are on the crystal's structure and ground state.", "r²SCAN+U+rVV10 can choose the wrong magnetic order, or give one to a crystal that really has none.", "With a U, an order of the d orbitals can distort a crystal far more than it really does."], "caution": "The crystal's structure or ground state is in some doubt; see the notes after the results.", "structure": {"cell": {"a": 6.345, "b": 6.465, "c": 11.736, "alpha": 84.94, "beta": 85.96, "gamma": 64.27}, "sites": [["Cs", "1a", 0, 0, 0], ["Ba", "1a", 0.1083, 0.8616, 0.5348], ["Fe", "1a", 0.4021, 0.3831, 0.2754], ["Fe", "1a", 0.6124, 0.6093, 0.7717], ["Br", "1a", 0.1263, 0.3836, 0.4239], ["Br", "1a", 0.2401, 0.5691, 0.7718], ["Br", "1a", 0.2753, 0.3626, 0.0978], ["Br", "1a", 0.4341, 0.7306, 0.2887], ["Br", "1a", 0.5913, 0.8789, 0.6025], ["Br", "1a", 0.6396, 0.7046, 0.9627], ["Br", "1a", 0.7774, 0.076, 0.3011], ["Br", "1a", 0.9118, 0.237, 0.7154]], "relaxed_in": "r²SCAN+U+rVV10 (U = 2.5 eV on Fe)", "starting_structure": "a calculated one from the Alexandria database"}, "values": {"band_gap_eV": 1.4, "gap_type": "direct", "least_direct_gap_eV": 1.4, "sizes_of_the_largest_moments_within_atomic_spheres_μB": {"Fe": 3.92, "Br": 0.16}}, "ground_state": {"method": "r²SCAN+U+rVV10", "program": "dft", "energy_above_hull_meV_per_atom": 66, "band_gap_eV": 0.84, "magnetic_order": "antiferromagnetic", "kind_of_order_is_decided_in_this_method": false}, "notes_on_the_results": {"notes": ["The remaining notes are on the crystal's structure and ground state.", "The crystal's relaxation began in space group C2/m with 12 atoms in the primitive cell, and didn't keep that symmetry.", "The magnetic order is undecided, since the lowest states are too close to rank with confidence."]}, "run_times": {"this_property": ["HSE06 single point with band energies (24 atoms, 8 k-points, bands at 6 k-points, spin-polarised): 3.4 min on 32 vCPUs (Intel Xeon)."]}}